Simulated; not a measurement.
{"formula": "HgCr2Se4", "space_group": "Fd-3m", "property": "sound speeds, the Debye temperature, and rough estimates of the thermal conductivity", "method": {"name": "Christoffel's equation for sound, starting from the crystal as relaxed in PBE+D3", "program": "dft", "run_in": "PBE+D3", "by_quantity": ["Debye temperature, longitudinal speed of sound, transverse speed of sound: PBE+D3, from the elastic constants"], "in_general": "The elastic constants, from strained cells in the ground state's own method, give the speeds and the Debye temperature. Cahill's model gives the conductivity of a glass, and Slack's formula a rough one for the crystal, with no scattering calculated and the anharmonicity guessed from Poisson's ratio. In our test on 51 measured crystals, with r²SCAN's elastic constants, Slack's was typically off by a factor of 2.6, either way. The ground state's own program gives the stresses. Our own scripts fit the elastic constants to them, and apply the published formulas.", "caveats": ["The ground state's runs didn't search the filling of the open d or f shell, so a state of lower energy, perhaps with a gap, may have been missed."]}, "caution": "Some of these results are doubtful; see the notes after them.", "values": {"longitudinal_sound_speed_of_a_polycrystal_in_km/s": 3.96, "shear_sound_speed_of_a_polycrystal_in_km/s": 1.86, "Debye_mean_of_the_sound_speeds_in_km/s": 2.07, "highest_sound_speed_in_any_direction_in_km/s": 4.17, "lowest_sound_speed_in_any_direction_in_km/s": 1.47, "acoustic_impedance_of_a_polycrystal_in_MRayl": 26.4, "Debye_temperature_from_the_elastic_constants_in_K": 220, "least_lattice_thermal_conductivity_at_300_K_by_Cahill's_model_in_W/(m_K)": 0.52, "lattice_thermal_conductivity_at_300_K_by_Slack's_formula_in_W/(m_K)": null}, "structure": {"origin_choice": 2, "cell": {"a": 10.723}, "sites": [["Hg", "8a", 0.125, 0.125, 0.125], ["Cr", "16d", 0.5, 0.5, 0.5], ["Se", "32e", 0.2659, 0.2659, 0.2659]], "relaxed_in": "PBE+D3", "starting_structure": "a calculated one from the Materials Project"}, "notes_on_the_results": {"notes": ["Sound, from the elastic constants by the DFT code's PBE+D3: in a polycrystal 3.96 km/s lengthwise and 1.86 in shear, from a bulk modulus of 73.8 GPa, a shear modulus of 23.1 GPa and a density of 6.69 g/cm³. Its acoustic impedance is 26.4 MRayl.", "The three waves' speeds in km/s are 3.73, 2.18 and 2.18 along a. Over all directions they range from 1.47 to 4.17.", "Debye temperature: 220 K, from a mean speed of 2.07 km/s, which is over the single crystal's directions and weights the slowest waves most.", "Cahill's model gives 0.52 W/(m K) at 300 K for the conductivity that its lattice would have as a glass, which is roughly the least that it could have.", "In PBE+D3 it is a metal, whose electrons carry and scatter heat, so Slack's estimate is left out."], "on_the_method": {"caveats": ["D3's coefficients change steeply with this crystal's size, which may have given it a false cell, energy, modulus or magnetic order."]}}, "run_times": {"this_calculation": ["PBE+D3 relaxation in a fixed cell for the elastic constants, 3 runs (14 atoms, 9×9×9 k-mesh, spin-polarised): from 12 s (1 step) to 6.4 min (5 steps) on 16 vCPUs, summing to 13 min."]}}